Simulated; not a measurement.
{"formula": "MgGa2SnAs4", "space_group": "I-42m", "property": "point defect", "of": {"defect": "Ga on Sn's site"}, "method": {"name": "r²SCAN+rVV10 supercell at one k-point, searched from several starting structures in PBEsol, corrected for its size, and set against HSE06's band edges", "program": "VASP 6.6.1, with our DFT code for the band edges and the permittivity, and pydefect 0.10.1 for the correction", "known_error": "This sort of defect wasn't checked systematically, but donors' levels deeper than 0.1 eV were 0.4 eV from measured ones on average, and anion vacancies' 0.6 eV; formation energies were 0.5 eV off for Schottky and Frenkel pairs, nearly all in halides, and a like calculation of neutral oxygen vacancies was 0.8 eV off."}, "notes": ["Charges from +1 to −1 were calculated, in a supercell of 48 atoms whose images lie 10.9 Å apart. There, at one mean-value k-point, away from Γ, VASP relaxed eight defect structures with PBEsol, and then, with r²SCAN+rVV10, the best at each charge that the defect held. A relaxation stops, often at its first step in the second functional, once it is predicted to gain under 4 meV more in the first or 8 meV in the second, and that gain is counted. One that runs out of steps may have up to 50 meV left. The size correction (after Kumagai and Oba) uses a static permittivity of 13.2 to 13.4 by axis.", "Only the nearest neighbours are listed, so longer bonds may be left out.", "The remaining notes are on the crystal's structure and ground state.", "With spin–orbit coupling a gap in r²SCAN+rVV10 is usually too narrow, so it needn't be nearer the real one than the gap without."], "caution": "The crystal's structure or ground state is in some doubt; see the notes after the results.", "structure": {"cell": {"a": 5.819, "c": 11.735}, "sites": [["Mg", "2a", 0, 0, 0], ["Ga", "4d", 0, 0.5, 0.25], ["Sn", "2b", 0, 0, 0.5], ["As", "8i", 0.2471, 0.2471, 0.1333]], "relaxed_in": "r²SCAN+rVV10", "starting_structure": "a calculated one from the Alexandria database"}, "values": {"host_band_gap_eV": 1.17, "stable_charges": [0, -1], "transition_levels": [{"charges": "0/-1", "above_valence_band_eV": 0.03, "below_conduction_band_eV": 1.14, "kind": "shallow acceptor"}], "formation_energy_with_fermi_level_at_valence_band_top_eV": {"+1": 1.31, "0": 0.99, "-1": 1.01}, "formation_energy_with_fermi_level_in_mid_gap_eV": 0.43, "growth_for_these_energies": {"favours_the_defect": "most", "chemical_potentials_from_elements_at_0_K_eV": {"Ga": -0.82, "Sn": -0.22}, "in_equilibrium_with": ["the phases into which the crystal would decompose, in its place", "solid GaAs from the Materials Project", "solid MgSnAs₂ from the Materials Project", "solid Mg₃As₂ from the Materials Project", "solid MgAs₄ from the Materials Project"]}, "opposite_growth": {"chemical_potentials_from_elements_at_0_K_eV": {"Ga": -0.85, "Sn": -0.15}, "in_equilibrium_with": ["the phases into which the crystal would decompose, in its place", "solid GaAs from the Materials Project", "solid SnAs from the Materials Project"], "adds_to_formation_energy_eV": 0.11}}, "ground_state": {"method": "r²SCAN+rVV10", "program": "our DFT code", "energy_above_hull_meV_per_atom": 24, "magnetic_order": "none"}, "notes_on_the_results": {"notes": ["Aligned by the mean electrostatic potential, HSE06's valence-band top lies 0.17 eV below r²SCAN+rVV10's, and its conduction-band bottom 0.19 eV above r²SCAN+rVV10's, whose gap is 0.81 eV with the supercell's settings. These values leave out spin–orbit coupling, which narrows the ground state's gap by 0.10 eV. Unless it is said below, a deep level stays put while those edges move, so its depth changes by that edge's shift.", "The level (0/−1) is shallow: no deeper state of its hole was found by a search that began in PBEsol, and a hydrogen-like model with a calculated band mass of 0.36 free-electron masses binds it by roughly 0.028 eV. No positive state was found to be stable in the gap (though the crossing (+1/−1) lies only 0.15 eV inside the valence band).", "At a charge of −1, it has 4 As at 2.46 Å, where Sn had 4 As at 2.60 Å.", "At a charge of +1 it or the atoms near it can rearrange, but the best such structure that was found misses being stable by 0.32 eV where it comes nearest: it has 4 As at 2.37 to 2.57 Å, where Sn had 4 As at 2.60 Å, and lies 0.5 Å off the site, and 2 As atoms have moved 0.7 Å off their sites, and two As have formed a bond of 2.70 Å.", "These energies put the crystal 24 meV per atom above its competing phases of other formulas, which is within the functional's error, so it is taken as level with them, which narrows the chemical potentials' range or fixes them.", "With the Fermi level less than 0.15 eV below the conduction-band bottom its energy is below zero, so it would form until it had pushed the Fermi level back.", "The remaining notes are on the crystal's structure and ground state.", "At its size, the gap in r²SCAN+rVV10 is typically 20 to 40% too narrow, by our tests, and can be under half the real one."]}, "run_times": {"this_property": ["Our DFT code, r²SCAN single point, 2 runs (8 atoms): 5 s (75 k-points) and 13 s (200 k-points) on 4 vCPUs (Intel Xeon).", "Our DFT code, r²SCAN single point with band energies, 3 runs (8 atoms): from 6 s (5×5×5 k-mesh, bands at 4 k-points) to 12 s (147 k-points, bands at 70 k-points) on 4 vCPUs, summing to 28 s.", "Our DFT code, HSE06 single point with band energies (8 atoms, 75 k-points, bands at 1 k-point): 58 s on 16 vCPUs (Intel Xeon).", "Our DFT code, r²SCAN DFPT Γ-point phonons, permittivity and Born charges with their ground state (8 atoms, 147 k-points, further k-points of its own for the field's response): 62 s on 16 vCPUs (AMD EPYC).", "pydefect, finite-size charge corrections, 7 runs: 2 to 3 s each on 4 vCPUs (Intel Xeon), summing to 15 s.", "Its runs, timed or not, include those on the perfect crystal, and any on an element, but not those behind its hull of competing phases."]}}